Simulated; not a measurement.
{"formula": "Sr6P2NS", "space_group": "P2_1/c", "property": "plasma frequency and Fermi velocity", "method": {"name": "r²SCAN+rVV10", "program": "The DFT code and BoltzTraP2 26.3.1", "known_error": "In our tests on 28 metals, its plasma frequencies missed the measured ones by 13% in the median and were mostly too high, most of all in the magnets Fe and FeSn, at 1.7 and 2.6 times the measured."}, "notes": ["BoltzTraP2 interpolated the bands from 285 irreducible k-points. The sums over the Fermi surface are at 300 K, without spin–orbit coupling. The plasma frequency is Drude's, unscreened. All electrons are taken to have one mean free path λ, which isn't calculated. Correlations that make electrons heavier are left out.", "These are the figures of the magnetic order that is given, and can change much with that order."], "caution": "Some of these results are doubtful; see the notes after them.", "values": {"plasma_frequency_eV": 0.69, "rms_fermi_velocity_1e5_m_per_s": 1.61, "resistivity_times_mean_free_path_1e-16_ohm_m2": 200, "lowest_plasma_frequency_eV": 0.59, "highest_plasma_frequency_eV": 0.79, "resistivity_times_mean_free_path_along_best_axis_1e-16_ohm_m2": 142, "resistivity_times_mean_free_path_along_worst_axis_1e-16_ohm_m2": 299, "spin_polarisation_of_current_percent": 34}, "structure": {"cell": {"a": 7.016, "b": 7.871, "c": 12.436, "beta": 124.57}, "sites": [["Sr", "4e", 0.1017, 0.2069, 0.435], ["Sr", "4e", 0.2368, 0.6738, 0.4361], ["Sr", "4e", 0.3623, 0.0476, 0.2335], ["P", "4e", 0.2076, 0.0944, 0.7486], ["N", "2a", 0, 0, 0], ["S", "2d", 0.5, 0, 0.5]], "relaxed_in": "r²SCAN+rVV10", "starting_structure": "a calculated one from the Alexandria database"}, "ground_state": {"method": "r²SCAN+rVV10", "program": "dft", "energy_above_hull_meV_per_atom": 82, "magnetic_order": "ferromagnetic", "kind_of_order_is_decided_in_this_method": false}, "notes_on_the_results": {"notes": ["The plasma frequency is 0.79 eV at 23° from the normal to the ab plane, 0.67 at 13° from [10−1] and 0.59 along b, with a root mean square of 0.69.", "The resistivity times λ is 142 × 10⁻¹⁶ Ω m² at 4° from the normal to the ab plane, 216 at 4° from a and 299 along b, with a harmonic mean of 200.", "The mean plasma frequency is 0.56 eV for the majority spin and 0.40 eV for the minority spin, which add in squares. In these sums the two spins have 0.19 and 0.01 states per eV and atom, with root-mean-square velocities of 1.35 and 4.10 × 10⁵ m/s. With one relaxation time, the current's spin polarisation is 34%, in favour of the majority spin.", "In this method it has few carriers, whose number rests on a slight overlap of the bands, so these figures are only rough.", "The remaining notes are on the crystal's structure and ground state.", "The magnetic order is undecided, since a rougher run with opposed spins, which are slight within the atomic spheres, ended near or below parallel spins and wasn't followed up. DFT often gives a metal weak moments that the real one lacks, so this one's may not be real."]}, "run_times": {"this_property": ["r²SCAN+rVV10 single point with band energies, 5 runs (20 atoms, 160 k-points, spin-polarised): from 53 s (bands at 123 k-points) to 2.5 min (bands at 320 k-points) on 16 vCPUs, summing to 7.9 min.", "BoltzTraP2, band interpolation and Boltzmann transport, 3 runs (20 atoms, 8 bands): from 2 s (45 irreducible k-points) to 2 s (285 irreducible k-points) on 4 vCPUs (AMD EPYC), summing to 6 s.", "Together these used 2.1 vCPU-hours."]}}